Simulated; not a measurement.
{"material": "Fm-3m MgO(100) on Im-3m Fe(100)", "what": "A dielectric film's permittivity, and the inverse capacitance of its ideal interface, calculated in r²SCAN+rVV10", "check_against_measurements": "The interface capacitance from this method failed its check against measurements, so it is only an ideal, abrupt interface's and shouldn't be taken for a real device's. On six measured capacitors it did worse than guessing, being about 60 m²/F too low for two of amorphous Al₂O₃, for which sapphire stood in, and from 7 too low to 9 too high for the others. The permittivities were far better than guessing, but also missed the bars that were set beforehand: the static one through a few crystals with soft modes, and the electronic one narrowly.", "cell": {"method": "Both lattices are from r²SCAN+rVV10 in VASP, and the electrode is strained to fit the film. This is the pair's smallest fit, whose faces needn't be those that would grow. The learned potential PET-MAD, with D3's dispersion, relaxed 32 placings and chose the endings and how the two lie. The potential has no spin, so it held the electrode rigid, with stand-ins for any Fe or Co. r²SCAN+rVV10 in our DFT code then relaxed the stack to 0.01 eV/Å, within any symmetry that it nearly had, and with the electrode's last 3 Å held where that potential left it. In DFT the electrode started as a ferromagnet. It wasn't searched for unstable modes, and nothing tests whether the two would react.", "film": {"bulk_lattice_lengths_A": [4.185, 4.185, 4.185], "atoms": 22, "thickness_between_outer_atoms_A": 21.1, "plane_at_the_interface_before_relaxing": "1 Mg and 1 O"}, "electrode": {"bulk_lattice_lengths_A": [2.855, 2.855, 2.855], "atoms": 7, "thickness_between_outer_atoms_A": 8.1, "plane_at_the_interface_before_relaxing": "1 Fe", "strain_in_the_plane": "+3.6% and +3.6%"}, "shortest_distance_across": "2.10 Å, from the electrode's Fe to the film's O"}, "definitions": "The permittivity is along the film's normal. For a film of thickness t, 1/C per area is t/(ε ε₀) plus this one interface's inverse capacitance, and a capacitor's other interface adds its own. t counts from where the film would begin if all its atoms had the density of its middle, and each Å by which that plane is moved into the film adds 11.29/ε m²/F. A negative value only means that the film acts thinner than t. The added oxide thickness is the same quantity in Å of SiO₂. The electrode's imperfect screening is included. A small part of that, the Fermi level's rise within its bands, was worked out from its levels outside the program. Here t counts from 1.03 Å above the electrode's highest atom. Our DFT code's own output counts t from the input's dielectric_boundary, midway between the two sides, and lacks that small part, so it prints another value.", "with_relaxed_ions": {"method": "r²SCAN+rVV10, on 9×9 k-points with 0.15 eV of Gaussian smearing. A charged sheet over the film draws in 3×10¹² holes per cm², and the values come from a straight line through the potential's change in the film. The ions relax in its field, at 0 K, with the film free along its normal and in shear but clamped in its plane. Constant forces cancel those that the first relaxation left. Electrons were tried first, with frozen ions, and gave no value.", "program": "Our DFT code (PAW, 500 eV)", "known_error": "The permittivity was a median of 4% from measurements at room temperature, on 39 crystals, but four of the five measured above 30 came out 18 to 110% too high. The inverse capacitance failed its check, and in trials on about 40 stacks a thicker film, a tighter relaxation or an electrode's finer k-mesh moved it by up to 0.8 m²/F, but for one that then fell into another structure.", "moment_of_the_cell_bohr_magnetons": 19.5, "errors_from_the_lines_bend_and_any_leak_alone": {"permittivity": 0.004, "inverse_capacitance_m2_per_F": 0.005}, "static_permittivity": 9.77, "inverse_interface_capacitance_m2_per_F": -0.4, "added_oxide_thickness_A": -0.1}, "with_frozen_ions": {"method": "r²SCAN+rVV10, on 9×9 k-points with 0.15 eV of Gaussian smearing. A charged sheet over the film draws in 3×10¹² holes per cm², and the values come from a straight line through the potential's change in the film. The ions are frozen. Electrons were tried first, with frozen ions, and gave no value.", "program": "Our DFT code (PAW, 500 eV)", "known_error": "The permittivity was 5% too high on average, against 36 measured crystals. This inverse capacitance wasn't compared with measurements. A k-mesh twice as fine moved it by up to 0.3 m²/F on ten electrodes. VASP repeated it within 0.5 on five of the six stacks that had a value in both codes.", "moment_of_the_cell_bohr_magnetons": 19.5, "errors_from_the_lines_bend_and_any_leak_alone": {"permittivity": 0.001, "inverse_capacitance_m2_per_F": 0.02}, "electronic_permittivity": 3.02, "inverse_interface_capacitance_m2_per_F": -0.2, "added_oxide_thickness_A": -0.1}, "bulk_crystal": {"method": "The dielectric response of the film's bulk crystal in r²SCAN+rVV10, along the film's normal, at 0 K and in a fixed cell", "program": "our DFT code", "known_error": "Against measurements, the electronic value was 5% too high on average (41 crystals). The static one was a median of 5% off (43), but up to 60% too high where a mode is soft, and over three times too high in rutile.", "pressure_at_this_lattice_GPa": 1.3, "static_permittivity": 9.38, "electronic_permittivity": 3.01}, "structure": {"about": "As relaxed above. The first 22 atoms are the film's.", "cell_in_the_plane_A": [[2.959, 0.0], [0.0, 2.959]], "symbols": "Mg O Mg O Mg O Mg O Mg O Mg O Mg O Mg O Mg O Mg O Mg O Fe Fe Fe Fe Fe Fe Fe", "positions_A": "2.96 2.96 37.18; 1.48 1.48 37.22; 1.48 1.48 35.10; 2.96 2.96 35.09; 2.96 2.96 32.99; 1.48 1.48 32.99; 1.48 1.48 30.89; 0.00 0.00 30.89; 2.96 2.96 28.79; 1.48 1.48 28.79; 1.48 1.48 26.69; 0.00 2.96 26.69; 0.00 0.00 24.59; 1.48 1.48 24.59; 1.48 1.48 22.49; 2.96 0.00 22.49; 0.00 2.96 20.39; 1.48 1.48 20.39; 1.48 1.48 18.30; 0.00 0.00 18.29; 0.00 2.96 16.16; 1.48 1.48 16.22; 1.48 1.48 6.00; 0.00 0.00 7.37; 1.48 1.48 8.74; 0.00 0.00 10.12; 1.48 1.48 11.48; 0.00 0.00 12.89; 1.48 1.48 14.12"}, "run_times": ["structure search with the learned potential PET-MAD and D3 (29 atoms): 64 s on 16 vCPUs (AMD EPYC).", "r²SCAN+rVV10 relaxation of the stack in our DFT code (29 atoms): 54 s on 16 vCPUs (AMD EPYC).", "r²SCAN+rVV10 gating of the stack with frozen ions in our DFT code, 2 runs (29 atoms): 99 to 102 s each on 16 vCPUs (AMD EPYC).", "r²SCAN+rVV10 gating of the stack with relaxed ions in our DFT code (29 atoms): 222 s on 16 vCPUs (AMD EPYC).", "r²SCAN+rVV10 dielectric response of the bulk crystal in our DFT code (2 atoms): 12 s on 16 vCPUs (AMD EPYC)."]}